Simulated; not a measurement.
{"formula": "Zr2Ta3Rh", "space_group": "P6_3/mmc", "property": "relaxed structure and formation energy", "method": {"name": "r²SCAN", "program": "dft", "known_error": "On alloys and other crystals with few anions or none in our tests, it missed measured formation enthalpies by 0.05 eV per atom and volumes by 1.5% on average. Its competing phases and elements may have used any of our builds. Put on one zero, their energies agreed within 0.13 meV per atom in nine of ten, but about one magnetic run in fifty ended in another state."}, "notes": ["A learned potential took the relaxation's first steps, and DFT finished it. No distortion of lower symmetry was looked for, except any that an order of spins or orbitals brings, so the crystal may be unstable against one.", "The values with spin–orbit coupling rest on a further run, with no atom moved. All the others leave it out.", "The hull is built from a list of measured and predicted phases of these elements, in the same method. Most of those were relaxed by a learned potential and then loosely by DFT, which in a few left the potential's cell as it was.", "In our tests the cohesive energies of 22 transition metals missed by 0.4 eV per atom on average, and a compound carries its elements' errors in proportion.", "The states at the Fermi level are averaged over about 0.1 eV.", "The formation energy is relative to ω-Zr (lower in r²SCAN than its usual form), bcc Ta and fcc Rh.", "Our list of phases has no other structure of this formula, so none was compared."], "values": {"formation_energy_eV_per_atom": -0.301, "energy_above_hull_meV_per_atom": 0, "cohesive_energy_eV_per_atom": 7.08, "band_gap_eV": 0.0, "states_at_fermi_level_per_eV_per_atom": 0.57, "unenhanced_sommerfeld_coefficient_mJ_per_K2_per_mol_of_atoms": 1.35, "density_g_per_cm3": 11.89, "volume_Å3_per_atom": 19.28, "magnetic_order": "none", "formation_energy_with_spin_orbit_eV_per_atom": -0.304, "band_gap_with_spin_orbit_eV": 0.0, "states_at_fermi_level_with_spin_orbit_per_eV_per_atom": 0.6, "dimensions_of_bonding": 3, "is_polar": false, "nearest_neighbours_Å": {"Ta–Rh": 2.7, "Zr–Ta": 3.09}, "neighbours": {"Zr": "9 Ta (3 at 3.09 and 6 at 3.24 Å), 3 Rh at 3.26 Å and 4 Zr (1 at 3.28 and 3 at 3.38 Å)", "Ta": "2 Rh at 2.70 Å, 4 Ta (2 at 2.75 and 2 at 2.83 Å) and 6 Zr (2 at 3.09 and 4 at 3.24 Å) [icosahedron]", "Rh": "6 Ta at 2.70 Å and 6 Zr at 3.26 Å [icosahedron]"}, "lowest_mixture_of_other_formulas": [{"formula": "Ta", "space_group": "P-42_1m", "share_of_atoms": 0.5, "formation_energy_eV_per_atom": -0.01, "lies_below_the_elements_reference": true, "structure_is_from": "the Materials Project"}, {"formula": "Zr2Rh", "space_group": "I4/mmm", "share_of_atoms": 0.5, "formation_energy_eV_per_atom": -0.591, "structure_is_by_analogy": true}], "energy_above_that_mixture_meV_per_atom": -1}, "structure": {"cell": {"a": 5.578, "c": 8.584}, "sites": [["Zr", "4f", "1/3", "2/3", 0.059], ["Ta", "6h", 0.8312, 0.6624, 0.25], ["Rh", "2a", 0, 0, 0]], "relaxed_in": "r²SCAN", "before_relaxation": {"source": "a guess, made by putting other elements into another crystal's structure, and relaxing or resizing it with learned potentials", "space_group": "P6_3/mmc", "cell": {"a": 5.562, "c": 8.626}, "sites": [["Zr", "4f", "1/3", "2/3", 0.0638], ["Ta", "6h", 0.8299, 0.6598, 0.25], ["Rh", "2a", 0, 0, 0]]}}, "notes_on_the_results": {"notes": ["The Zr₂Rh in the mixture lies 7 meV per atom below a measured form, which is in space group I4/mcm (COD 1524522).", "The relaxed crystal is itself among the listed phases, one built by analogy with a form of Zr₂V₃Ru.", "No lower state came from starting with parallel spins."]}, "run_times": {"relaxation_and_ground_state": ["The learned potential PET-MAD, first guess at the structure, which DFT may not use (12 atoms): 16 s on 4 vCPUs (AMD EPYC).", "r²SCAN single point, 5 runs (12 atoms): from 13 s (196 k-points, light settings) to 24 s (486 k-points) on 4 vCPUs (AMD EPYC), summing to 90 s.", "r²SCAN relaxation (12 atoms, 245 k-points, 6 steps): 12 s on 16 vCPUs (AMD EPYC).", "r²SCAN single point with band energies (12 atoms, 245 k-points, bands at 95 k-points): 9 s on 16 vCPUs (AMD EPYC).", "r²SCAN single point with density of states (12 atoms, 108 k-points, 864-point k-mesh for the density of states): 22 s on 4 vCPUs (AMD EPYC).", "r²SCAN+SOC single point with density of states (12 atoms, 108 k-points, 864-point k-mesh for the density of states): 23 s on 16 vCPUs (AMD EPYC).", "Together these used 20 vCPU-minutes."]}}